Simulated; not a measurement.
{"formula": "Ba2CeThN4", "space_group": "P2/m", "property": "refractive index and optical absorption", "method": {"name": "r²SCAN with spin–orbit coupling, by independent particles, with the shift that would give HSE06's gap without the coupling, and without excitons, local fields or phonons", "program": "dft"}, "notes": ["Optical spectrum by independent particles, in the DFT code with r²SCAN and spin–orbit coupling, on the structure that r²SCAN relaxed, without excitons, local fields or phonons. Each transition is smeared by 0.1 eV, which limits how well an onset is placed.", "The remaining notes are on the crystal's structure and ground state.", "With spin–orbit coupling a gap in r²SCAN is usually too narrow, so it needn't be nearer the real one than the gap without."], "caution": "Some of these results are doubtful; see the notes after them.", "structure": {"cell": {"a": 6.464, "b": 3.736, "c": 6.756, "beta": 108.59}, "sites": [["Ba", "1a", 0, 0, 0], ["Ba", "1e", 0.5, 0.5, 0], ["Ce", "1f", 0, 0.5, 0.5], ["Th", "1g", 0.5, 0, 0.5], ["N", "2m", 0.2283, 0, 0.693], ["N", "2n", 0.2654, 0.5, 0.3057]], "relaxed_in": "r²SCAN", "starting_structure": "a calculated one from the Alexandria database"}, "values": {"refractive_index_at_589_nm": null, "onset_of_direct_absorption_at_1_per_μm_eV": null}, "ground_state": {"method": "r²SCAN", "program": "dft", "energy_above_hull_meV_per_atom": 36, "magnetic_order": "none"}, "notes_on_the_results": {"notes": ["Since the unshifted direct gap with the coupling is so narrow, none of the figures in these notes is given as a value.", "Every transition is moved up by 0.63 eV, which without the coupling would make the least direct gap 0.94 eV, as in HSE06. The coupling narrows r²SCAN's least direct gap by 0.27 eV, to 0.04 eV, which the shift makes 0.67 eV. It narrows r²SCAN's band gap by 0.26 eV, and the same change turns the 0.94 eV in HSE06 into 0.67 eV.", "Averaged over polarisations, absorption reaches 1 per μm (10⁴ cm⁻¹) at 0.97 eV, which is 0.30 eV above the band gap of 0.67 eV, and 10 per μm at 1.87 eV. At 589 nm (2.10 eV) it is 14 per μm. Direct absorption that is under 1 per μm, but can still matter in a thick piece, begins at the least direct gap of 0.67 eV.", "Some polarisation reaches 1 per μm at 0.67 eV, and at 1.28 eV all of them do, a spread of 0.61 eV. The first polarisation lies at 5° from a and the last at 5° from c, 71° apart. In between, the strongest absorption falls back to 1.1 per μm, at 0.86 eV.", "Up to 8 eV, the mean ε₂, smoothed by 0.1 eV, has a peak of 4.9 at 4.2 eV.", "With the ions held, the mean permittivity is 8.12 in the static limit, for a long-wave index of 2.85 and a birefringence of 0.144. At 589 nm the mean refractive index is 3.03 (2.87 nearly perpendicular to the ab plane, 3.07 along b and 3.14 at 7° from a), with a birefringence of 0.270. That photon's energy lies above the direct gap, so the index there is the real part of a complex one, and can change fast with the wavelength. The mean index doesn't rise from 656 nm to 486, where it is 3.09 and 2.90, so it has no Abbe number.", "Sunlight (AM1.5G) offers 61.1 mA/cm² above the band gap of 0.67 eV, of which a film 500 nm thick on a mirror, with no reflection at its front, absorbs 50.7. With only the radiative loss of a perfect absorber with that gap, the film's efficiency would be 18.4%.", "Without the coupling, by the same functional and shift, absorption would reach 1 per μm at 1.27 eV, which is 0.33 eV above its band gap of 0.94 eV; the spread between polarisations would be 0.22 eV; at 589 nm the absorption would be 12 per μm and the index 2.99; the film's efficiency would be 23.7%.", "The shift exceeds the unshifted direct gap with the coupling, so the strength of the absorption near the edge is uncertain. With the coupling the unshifted direct gap is under 0.15 eV. In this sum one k-point at so narrow a gap stands for its whole cell of the mesh, or is missed, so the absorption near the edge and the permittivity can be out several times over. r²SCAN misplaces the f levels of Ce, so the transitions from or to them are unreliable.", "The remaining notes are on the crystal's structure and ground state.", "In r²SCAN, a gap as narrow as this crystal's is often half the real one, or less."], "on_the_method": {"known_error": "Our tests don't cover a spectrum that fails its checks."}}, "run_times": {"this_property": ["r²SCAN single point (8 atoms, 54 k-points): 9 s on 4 vCPUs (Intel Xeon).", "HSE06 single point with band energies (8 atoms, 96 k-points, bands at 1 k-point): 85 s on 16 vCPUs (Intel Xeon).", "HSE06 single point (8 atoms, 96 k-points): 57 s on 16 vCPUs (Intel Xeon).", "r²SCAN+SOC single point with band energies (8 atoms, 96 k-points, with a search for the band edges over many further k-points): 22 s on 16 vCPUs (Intel Xeon).", "r²SCAN+SOC ground state and band symmetries (8 atoms, 128 k-points): 22 s on 16 vCPUs (AMD EPYC).", "r²SCAN+SOC single point with independent-particle optics (8 atoms, 128 k-points, 3,456-point k-mesh for the optics, 130 empty bands): 12 min on 32 vCPUs (AMD EPYC).", "r²SCAN single point with independent-particle optics (8 atoms, 128 k-points, 3,456-point k-mesh for the optics, 97 bands): 65 s on 16 vCPUs (Intel Xeon).", "r²SCAN single point with independent-particle optics (8 atoms, 240 k-points, 120-point k-mesh for the optics, 97 bands, k·p interpolation between the k-points): 73 s on 4 vCPUs (Intel Xeon).", "Together these used 7.4 vCPU-hours."]}}